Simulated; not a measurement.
{"formula": "CaAl2Se4", "space_group": "Cccm", "property": "orbital make-up of the electronic states", "method": {"name": "r²SCAN+rVV10, with Löwdin's projections of the states", "program": "our DFT code", "known_error": "In our tests on 61 crystals, our DFT code and VASP agreed within 0.05 eV on a centre and 1 point on a share nine times in ten, but another choice of orbitals often changes a share by 10 to 60% of itself, and typically moves a centre by 0.1 eV, or by 0.3 for an early metal's d and 0.7 for a metal's p."}, "notes": ["Our DFT code projects the states on free atoms' orbitals, made orthogonal by Löwdin's method, and our own script averages over energy, so counts and shares are approximate.", "A shell's centre is the mean energy of the middle 80% of its filled states, over all its element's atoms, and its marks are the means around their 10% and 90% points. Its count includes its share of the bonds, so a formally empty shell has one too.", "Energies are from the valence-band top, and states are counted down to −17 eV. A shell may have gaps between its marks, so its centre is a mean and needn't be a level. Weight in a distant band can pull a mark far out, and the centre too.", "The shares of the highest filled and the lowest empty state are means over any states that are degenerate with them. Those within 0.3 eV can differ, since a flatter band nearby can outweigh that state.", "The empty d shell of Ca is projected on for the shares, and not for the counts.", "The d shell of Ca is wide enough to take in part of the neighbours' states, so its weight in the filled states can be too high.", "These states are calculated without spin–orbit coupling, which would split Se 4p.", "The remaining notes are on the crystal's structure and ground state.", "The gap in r²SCAN+rVV10 is typically 20 to 30% too narrow, by our tests."], "caution": "Some of these results are doubtful; see the notes after them.", "values": {"filled_shells": {"Al 3p": {"electrons_per_atom": 1.7, "centre_eV": null, "lower_mark_eV": null, "upper_mark_eV": -1.3}, "Se 4p": {"electrons_per_atom": 4.8, "centre_eV": -1.97, "lower_mark_eV": -4.5, "upper_mark_eV": -0.6}}, "shares_within_0.3_eV_of_the_valence_band_top_percent": {"Se 4p": 93, "Ca 3d": 3, "Al 3p": 2, "the rest": 2}, "shares_within_0.3_eV_of_the_conduction_band_bottom_percent": {"Ca 3d": 30, "Se 4p": 12, "Al 3p": 12, "the rest": 46}, "shares_of_the_highest_filled_state_percent": {"Se 4p": 95, "Ca 3d": 2, "Al 3p": 1, "the rest": 2}, "shares_of_the_lowest_empty_state_percent": {"Se 4p": 18, "Ca 3d": 16, "Al 3p": 8, "the rest": 58}}, "structure": {"cell": {"a": 6.209, "b": 10.594, "c": 10.605}, "sites": [["Ca", "4a", 0, 0, 0.25], ["Al", "8l", 0.0013, 0.2613, 0], ["Se", "8k", 0.25, 0.25, 0.1724], ["Se", "8l", 0.2327, 0.9215, 0]], "relaxed_in": "r²SCAN+rVV10", "starting_structure": "a calculated one from the Materials Project"}, "ground_state": {"method": "r²SCAN+rVV10", "program": "our DFT code", "energy_above_hull_meV_per_atom": 6, "magnetic_order": "none"}, "notes_on_the_results": {"notes": ["Part of Al 3p lies far down, among the s bands, which pull its lower mark down to −12.5 eV, and can pull its centre too, which comes out at −5.82 eV, so neither is given as a value.", "The rest of the states lies in shells that aren't named, such as most elements' outer s, or in no orbital, as between the atoms. At the conduction-band bottom it is so large that the named shells are a poor description. Most metals' empty p shells aren't projected on, so their neighbours' counts and shares take in part of that weight.", "The remaining notes are on the crystal's structure and ground state.", "The crystal lies 6 meV per atom above another structure of this formula, one from OQMD in space group Fddd."]}, "run_times": {"this_property": ["Our DFT code, r²SCAN+rVV10 single point with density of states, 2 runs (14 atoms, 75 k-points, 726-point k-mesh for the density of states): 29 to 46 s each on 16 vCPUs (AMD EPYC).", "Of these, the runs added for the analysis of the shells (methods run: r²SCAN+rVV10) used 12 vCPU-minutes.", "Of these, the runs added for the analysis of the band edges (methods run: r²SCAN+rVV10) used 7.7 vCPU-minutes.", "A calculation may also rest on runs that weren't added for it."]}}